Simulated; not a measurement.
{"formula": "Ba2CrNbS6", "space_group": "C2/m", "property": "band gap", "method": {"name": "HSE06, without phonons or spin–orbit coupling", "program": "dft", "known_error": "In our tests on 44 magnetic insulators of 3d metals, HSE06 missed the measured gap, mostly an edge of absorption, by 0.7 eV on average, and was usually too wide."}, "notes": ["Whether the gap is direct is judged in the zone of the magnetic cell, which is twice as large as the crystal's primitive cell and folds its bands.", "HSE06 can open a false gap in a magnetic chalcogenide, pnictide or intermetallic compound of V, Cr, Fe, Co or Ni that is really a metal, or make a real gap far too wide: in one of our tests three times the measured one.", "The remaining notes are on the crystal's structure and ground state.", "r²SCAN can choose the wrong magnetic order, or give one to a crystal that really has none."], "structure": {"cell": {"a": 11.84, "b": 6.819, "c": 12.382, "beta": 112.58}, "sites": [["Ba", "4i", 0.1276, 0, 0.3667], ["Ba", "4i", 0.2868, 0, 0.8772], ["Cr", "4i", 0.4266, 0, 0.2432], ["Nb", "2a", 0, 0, 0], ["Nb", "2d", 0, 0.5, 0.5], ["S", "4i", 0.222, 0, 0.1001], ["S", "4i", 0.3671, 0, 0.6106], ["S", "8j", 0.0147, 0.2516, 0.8652], ["S", "8j", 0.1226, 0.257, 0.6425]], "relaxed_in": "r²SCAN", "starting_structure": "a calculated one from the Alexandria database"}, "values": {"band_gap_eV": 1.29, "gap_type": "direct", "least_direct_gap_eV": 1.29}, "ground_state": {"method": "r²SCAN", "program": "dft", "energy_above_hull_meV_per_atom": 24, "band_gap_eV": 0.84, "magnetic_order": "antiferromagnetic"}, "notes_on_the_results": {"notes": ["The remaining notes are on the crystal's structure and ground state.", "The crystal's relaxation began in space group R-3m with 20 atoms in the primitive cell, and didn't keep that symmetry."]}, "run_times": {"this_property": ["HSE06 single point with band energies (40 atoms, 9 k-points, bands at 5 k-points, spin-polarised): 87 s on 32 vCPUs (AMD EPYC).", "PBEsol+U single point (40 atoms, 6 k-points, spin-polarised): 33 s on 4 vCPUs (AMD EPYC).", "HSE06 single point (40 atoms, 9 k-points, spin-polarised): 6.3 min on 32 vCPUs (AMD EPYC).", "Together these used 4.2 vCPU-hours."]}}